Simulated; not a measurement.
{"formula": "MnNiPd3", "space_group": "Cmcm", "property": "relaxed structure and formation energy", "method": {"name": "r²SCAN", "program": "dft", "known_error": "On magnetic metals in our tests, it missed measured formation enthalpies by 0.08 eV per atom and volumes by 2% on average. Its competing phases and elements may have used any of our builds. Put on one zero, their energies agreed within 0.13 meV per atom in nine of ten, but about one magnetic run in fifty ended in another state."}, "notes": ["A learned potential took the relaxation's first steps, and DFT finished it. No distortion of lower symmetry was looked for, except any that an order of spins or orbitals brings, so the crystal may be unstable against one.", "The hull is built from a list of measured and predicted phases of these elements, in the same method. Most of those were relaxed by a learned potential and then loosely by DFT, which in a few left the potential's cell as it was.", "In our tests the cohesive energies of 22 transition metals missed by 0.4 eV per atom on average, and a compound carries its elements' errors in proportion.", "The states at the Fermi level are averaged over about 0.1 eV.", "A label such as Pd1 counts that element's sites, in the structure's order.", "The formation energy is relative to antiferromagnetic δ-Mn (lower in r²SCAN than its usual form), ferromagnetic fcc Ni and fcc Pd (ferromagnetic in r²SCAN, unlike the real metal; the moments lower that metal by about 10 meV per Pd atom).", "Our list of phases has no other structure of this formula, so none was compared.", "r²SCAN can give a metal moments that are too large, or that the real one lacks, and can choose the wrong order."], "values": {"formation_energy_eV_per_atom": -0.245, "energy_above_hull_meV_per_atom": 47, "cohesive_energy_eV_per_atom": 4.28, "band_gap_eV": 0.0, "states_at_fermi_level_per_eV_per_atom": 0.58, "unenhanced_sommerfeld_coefficient_mJ_per_K2_per_mol_of_atoms": 1.38, "density_g_per_cm3": 10.26, "volume_Å3_per_atom": 14.01, "magnetic_order": "antiferromagnetic", "kind_of_order_is_decided_in_this_method": true, "net_moment_μB_per_formula_unit": 0.0, "dimensions_of_bonding": 3, "is_polar": false, "nearest_neighbours_Å": {"Mn–Pd": 2.63, "Ni–Pd": 2.63}, "neighbours": {"Mn": "8 Pd (2 at 2.63, 2 at 2.64 and 4 at 2.67 Å) and 4 Ni at 2.75 Å [cuboctahedron]", "Ni": "8 Pd (2 at 2.63, 2 at 2.65 and 4 at 2.66 Å) and 4 Mn at 2.75 Å [cuboctahedron]", "Pd1": "2 Mn at 2.64 Å, 2 Ni at 2.65 Å and 8 Pd (4 at 2.75, 2 at 2.80 and 2 at 2.81 Å) [cuboctahedron]", "Pd2": "4 Ni at 2.66 Å, 4 Mn at 2.67 Å and 4 Pd at 2.75 Å [cuboctahedron]", "Pd3": "2 Mn at 2.63 Å, 2 Ni at 2.63 Å and 8 Pd (4 at 2.75, 2 at 2.81 and 2 at 2.83 Å) [cuboctahedron]"}, "shortest_distances_of_other_pairs_Å": {"Mn–Mn": 3.89, "Ni–Ni": 3.89}, "lowest_mixture_of_other_formulas": [{"formula": "MnPd3", "space_group": "I4/mmm", "share_of_atoms": 0.8, "formation_energy_eV_per_atom": -0.364, "structure_is_from": "the Materials Project"}, {"formula": "Ni", "share_of_atoms": 0.2}], "energy_above_that_mixture_meV_per_atom": 47}, "structure": {"cell": {"a": 3.895, "b": 18.463, "c": 3.895}, "sites": [["Mn", "4c", 0, 0.1513, 0.25], ["Ni", "4c", 0, 0.3484, 0.25], ["Pd", "4c", 0, 0.5545, 0.25], ["Pd", "4c", 0, 0.7501, 0.25], ["Pd", "4c", 0, 0.9445, 0.25]], "relaxed_in": "r²SCAN", "before_relaxation": {"source": "a calculated one from the Alexandria database", "space_group": "Cmcm", "cell": {"a": 3.908, "b": 18.815, "c": 3.907}, "sites": [["Mn", "4c", 0, 0.1509, 0.25], ["Ni", "4c", 0, 0.348, 0.25], ["Pd", "4c", 0, 0.5545, 0.25], ["Pd", "4c", 0, 0.7502, 0.25], ["Pd", "4c", 0, 0.9445, 0.25]]}}, "run_times": {"relaxation_and_ground_state": ["The learned potential PET-OMat, first guess at the structure, which DFT may not use (10 atoms): 7 s on 4 vCPUs (AMD EPYC).", "r²SCAN single point, 5 runs (10 atoms, spin-polarised): from 25 s (64 k-points) to 37 s (270 k-points, light settings) on 4 vCPUs (Intel Xeon), summing to 2.4 min.", "r²SCAN single point, 8 runs (spin-polarised): from 11 s to 35 s (both of those: 20 atoms, 120 k-points, light settings) on 16 vCPUs (AMD EPYC), summing to 2.9 min.", "r²SCAN relaxation, 2 runs (spin-polarised, 4 steps): 19 s (10 atoms, 256 k-points) and 22 s (20 atoms, 128 k-points) on 16 vCPUs (AMD EPYC).", "r²SCAN single point with band energies (20 atoms, 324 k-points, bands at 180 k-points, spin-polarised): 91 s on 16 vCPUs (Intel Xeon).", "Together these used 91 vCPU-minutes."]}}